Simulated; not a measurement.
{"formula": "FeF2", "space_group": "P2_1/c", "property": "relaxed structure and ground state", "method": {"name": "PBEsol", "program": "dft", "in_general": "The crystal is relaxed with density functional theory in a plane-wave PAW code, using PBEsol, a GGA functional, with spin. DFT starts from a learned potential's guess (PET-MAD or PET-OMat) where that lies near the starting structure, and from the starting structure too where the guess goes far. A few collinear magnetic orders are tried wherever a moment survives, and the relaxation keeps the starting symmetry unless such an order lowers it. All this is at 0 K, for perfectly ordered crystals, without zero-point energy, spin–orbit coupling, a Hubbard U or long-range dispersion forces."}, "values": {"volume_Å3_per_atom": 11.49, "density_g_per_cm3": 4.52, "formation_energy_eV_per_atom": -1.862, "band_gap_eV": 0.56, "least_direct_gap_eV": 0.65, "magnetic_order": "antiferromagnetic", "net_spin_moment_μB_per_formula_unit": 0.0, "largest_atomic_spin_moment_μB": 3.33}, "structure": {"cell": {"a": 5.546, "b": 4.981, "c": 5.757, "beta": 119.9}, "sites": [["Fe", "4e", 0.2262, 0.0124, 0.0174], ["F", "4e", 0.1143, 0.7293, 0.7318], ["F", "4e", 0.3946, 0.2024, 0.8032]], "relaxed_in": "PBEsol", "starting_structure": "a measured one from the Crystallography Open Database", "before_relaxation": {"space_group": "P4_2/mnm", "cell": {"a": 4.695, "c": 3.31}, "sites": [["Fe", "2a", 0, 0, 0], ["F", "4f", 0.301, 0.301, 0]]}}, "measured": ["The calculation began from the structure of COD 9007536 (Baur and Khan, Acta Crystallographica B, 1971, doi:10.1107/S0567740871005466)."], "notes_on_the_results": {"notes": ["Relaxed FeF₂: space group P2_1/c, 12 atoms in the primitive cell, 11.49 Å³ per atom, 4.52 g/cm³", "The crystal began in space group P4_2/mnm with 6 atoms in the primitive cell, and lost some of that symmetry.", "Neighbours: Fe has 6 F (3 at 2.02, 1 at 2.03 and 2 at 2.11 Å) and 1 Fe at 2.42 Å [FeF₆ octahedron, angles 83 to 107°]. F1 has 3 Fe (2 at 2.02 and 1 at 2.03 Å). F2 has 3 Fe (1 at 2.02 and 2 at 2.11 Å).", "Formation energy: −1.862 eV per atom, from hcp Fe (space group P6_3/mmc, antiferromagnetic in PBEsol, unlike the real metal; PBEsol puts this form 37 meV per atom lower than bcc Fe) and F₂ molecules.", "Magnetism: antiferromagnetic, with no net moment. Spins are parallel out to 3.14 Å, and opposed in all of the Fe–Fe pairs at 3.73 Å and in all at 3.78 Å. The spins form alternating (001) layers, 2.5 Å apart. In the usual tetragonal axes of the undistorted crystal, they are (100) layers. The pairs that F bridges at over 140° are Fe–F–Fe at 3.89 Å (148°), all opposed. The moments within atomic spheres, whose radii are about 0.4 of each atom's shortest bond and so grow with it, are Fe ±3.33, F1 ±0.05 μB.", "This is the lowest state found from 16 collinear starts. On the structure to which parallel spins first relaxed, rougher runs with fewer k-points give the states these energies in meV per Fe, by the share of Fe–Fe pairs that are opposed: this order (none at 2.80 Å, all at 3.81 Å and none at 5.01 Å), −43; none at 2.80 Å, half at 3.81 Å and half at 5.01 Å, −30; none at 2.80 Å, half at 3.81 Å and 3/4 at 5.01 Å, −27; none at 2.80 Å, half at 3.81 Å and all at 5.01 Å, −24; parallel, 0; all at 2.80 Å, half at 3.81 Å and half at 5.01 Å, +201. With each relaxed and with the full k-points, this state lies 69 meV per Fe below parallel spins. The list leaves out further states, from +30 up. In the list, the states at −43, −27, −24, 0 and +201 are metals.", "Parallel spins gain 75 meV per Fe by a distortion that changes the crystal's symmetry, to which an opposed order led, and the comparison allows for that.", "Band gap (PBEsol): 0.56 eV, indirect, from the zone-boundary point k = (0.5, 0, 0) to the zone-boundary point k = (0, 0.5, 0). The least direct gap is 0.65 eV, at a point near k = (0.15, 0.3, 0.42). Here k is in the reciprocal axes of the conventional cell."]}, "run_times": {"this_calculation": ["PBEsol single point, 22 runs: from 1 s (6 atoms, 224 k-points, light settings) to 25 s (6 atoms, 1,176 k-points, spin-polarised) on 4 vCPUs, summing to 3.4 min.", "PBEsol single point, 10 runs (spin-polarised): from 6 s (24 atoms, 96 k-points, light settings) to 36 s (24 atoms, 144 k-points) on 16 vCPUs, summing to 3.1 min.", "PBEsol relaxation, 2 runs (6 atoms, spin-polarised): 21 s (512 k-points, 5 steps) and 43 s (504 k-points, 11 steps) on 4 vCPUs (AMD EPYC).", "PBEsol relaxation, 5 runs (spin-polarised): from 18 s (6 atoms, 1,176 k-points, 6 steps) to 6.1 min (24 atoms, 144 k-points, 14 steps) on 16 vCPUs, summing to 12 min.", "PBEsol single point with band energies, 2 runs (12 atoms, 288 k-points, spin-polarised): 15 s (bands at 76 k-points) and 45 s (bands at 487 k-points) on 16 vCPUs.", "Together these used 4.7 vCPU-hours."]}}